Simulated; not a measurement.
{"formula": "TiV2Te6", "space_group": "P-1", "property": "magnetic ground state among collinear orders", "method": {"name": "r²SCAN+rVV10", "program": "dft", "known_error": "On metals of V to Ni other than oxides and halides in our tests, it told rightly whether a magnet has a net moment or is an antiferromagnet in 82 of 96, made strong magnets' net moments 14% too large on average, and gave moments to 13 of 22 that have no magnetic order. Its competing phases and elements may have used any of our builds. Put on one zero, their energies agreed within 0.13 meV per atom in nine of ten, but about one magnetic run in fifty ended in another state."}, "notes": ["The moments are spins alone, and a site's is that within a sphere whose radius is about 0.4 of its atom's shortest bond.", "A label such as V1 counts that element's sites, in the structure's order.", "The values with spin–orbit coupling rest on a further run, with no atom moved and the spins started along c. All the others leave it out.", "The polarisation is averaged over about 0.1 eV.", "Moments that are too large can reverse the polarisation's sign, as they do in iron.", "In our tests, without rVV10, r²SCAN made most magnetic metals' net moments too large, a few by over half. A weak moment can be several times too large, and even a large one may not be real."], "caution": "Some of these results are doubtful; see the notes after them.", "structure": {"cell": {"a": 7.238, "b": 7.385, "c": 9.723, "alpha": 101.13, "beta": 95.23, "gamma": 104.81}, "sites": [["Ti", "2i", 0.0003, 0.2514, 0.0021], ["V", "2i", 0.0026, 0.0719, 0.3459], ["V", "2i", 0.0052, 0.6045, 0.348], ["Te", "2i", 0.2361, 0.374, 0.2569], ["Te", "2i", 0.2455, 0.7088, 0.5888], ["Te", "2i", 0.2467, 0.0416, 0.9121], ["Te", "2i", 0.2473, 0.5378, 0.9112], ["Te", "2i", 0.2517, 0.8762, 0.2513], ["Te", "2i", 0.2605, 0.2106, 0.583]], "relaxed_in": "r²SCAN+rVV10", "starting_structure": "a calculated one from the Alexandria database"}, "values": {"magnetic_order": "ferromagnetic", "kind_of_order_is_decided_in_this_method": true, "net_moment_μB_per_formula_unit": 2.83, "magnetisation_T": 0.14, "site_moments_μB": {"Ti": 0.05, "V1": 1.64, "V2": 1.55, "Te5": -0.11, "Te1": -0.09, "Te6": -0.13, "Te2": -0.13, "Te3": -0.05, "Te4": -0.05}, "spin_polarisation_at_fermi_level_percent": 46, "with_spin_orbit": {"sizes_of_spin_moments_μB": {"V": 1.6}, "net_spin_moment_μB_per_formula_unit": 2.83}, "without_it_on_the_same_k_points": {"sizes_of_spin_moments_μB": {"V": 1.58}, "net_spin_moment_μB_per_formula_unit": 2.73}, "list_of_orders": [{"order": "parallel spins", "energy_meV_per_magnetic_atom": 0}, {"order": "spins opposed in none of the V–V pairs at 3.51 Å, none at 6.56 Å and all at 7.15 Å", "energy_meV_per_magnetic_atom": 6.3}, {"order": "spins opposed in none of the V–V pairs at 3.51 Å, all at 6.56 Å and none at 7.15 Å", "energy_meV_per_magnetic_atom": 9.9}, {"order": "spins opposed in none of the V–V pairs at 3.51 Å, all at 6.56 Å and all at 7.15 Å", "energy_meV_per_magnetic_atom": 21}, {"order": "spins opposed in all of the V–V pairs at 3.51 Å, none at 6.56 Å and all at 7.15 Å", "energy_meV_per_magnetic_atom": 56}]}, "ground_state": {"method": "r²SCAN+rVV10", "program": "dft", "energy_above_hull_meV_per_atom": 69}, "notes_on_the_results": {"notes": ["By their coarse meshes of k-points, the list's energies can be several meV off.", "The crystal's relaxation began in space group C2/m with 9 atoms in the primitive cell, and didn't keep that symmetry.", "This is the lowest state found from 14 collinear starts. The list's distances and energies, per V, are from rougher runs with fewer k-points, on the structure to which parallel spins first relaxed. With the two compared states relaxed and with the full k-points, the best other state of short period lies 18.8 meV per V higher. An order that turns over less often, as with two layers up and two down, or unevenly, as with one spin in four, lies closer to parallel spins, at +11.5 meV per V with the full k-points, but isn't counted as the best other state. The list leaves out further states, from +29 up.", "Parallel spins gain 13.4 meV per V by a distortion that changes the crystal's symmetry, to which an opposed order led.", "Another order, which lay 6.3 meV per V above parallel spins in the rougher runs, has no final run on this state's structure. So their lead may be smaller."]}}